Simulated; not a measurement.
{"defect": "a vacancy of Ga", "place": "8.4 Å into the In₀.₅Ga₀.₅As from interface 2, the lower As-terminated (001) face of In₀.₅Ga₀.₅As under Al₂O₃", "stack": "Al₂O₃ on As-terminated In₀.₅Ga₀.₅As(001)", "series": ["the Ga vacancy in a stack of Al₂O₃ on As-terminated In₀.₅Ga₀.₅As(001), by its depth at interface 2, the lower As-terminated (001) face of In₀.₅Ga₀.₅As under Al₂O₃"], "model": "The clean cell has 247 atoms and is 11.8 × 11.7 Å in the plane. It repeats 20 Å of In₀.₅Ga₀.₅As and 12 Å of amorphous Al₂O₃, with no vacuum. The cell is a periodic stack of 20 Å of In₀.₅Ga₀.₅As(001), at its own r²SCAN lattice in the plane, and 12 Å of amorphous Al₂O₃, of about 3.2 g/cm³. The alloy is ordered, with In and Ga in alternate planes that are normal to the interface. The channel's two faces have 13 As–Al and 4 As–H bonds, and 4 As–As between their own atoms. The film has just enough oxygen to close every shell. The learned potentials NEP89 and PET-MAD melted the film and cooled it over about 110 ps, with restraints that kept the faces' chosen bonds, the layers and a small dipole, and kept it from crystallising. It was chosen from several such quenches for a clean gap and a weak field in the channel, in r²SCAN. r²SCAN made and undid 12 defects in it, to let it settle, and relaxed its atoms and its period. A real interface has many local structures, and this is only one model. Its faces' As was allowed to bond to the film's metal but not to O, which sets a large dipole. Seven As atoms there are threefold. In HSE06 the film's bands, and probably its defects' levels with them, lie 1.7 eV lower against the channel than on a cation-terminated (001) face, and the barrier for electrons is 1.1 eV in place of 2.8. Measured barriers are nearer the latter.", "method": "Plane-wave PAW DFT in our DFT code, with waves that fade out about a cutoff of 510 eV and end at 561, the one k-point (¼, ¼, ¼) and 0.01 eV of Gaussian smearing. The meta-GGA r²SCAN and the screened hybrid HSE06 each relaxed all the atoms, at a fixed lattice. The learned potential PET-MAD, which knows no charge, relaxed 70 starts near this site and proposed 32 forms. Rough neutral single points, and then the relaxed states' orbitals, suggested which charges could be stable with the Fermi level between about -0.2 and 1.1 eV on HSE06's scale below. No charge past ±4 was tried, nor past ±2 in a cell that differs from the clean one only by an O atom or an added H. r²SCAN relaxed the likeliest forms, and some that were built by rule, with the charge +1, 0, −1, −2 or −3. In each charge that it held, it also relaxed any new form among the lowest two that another learned potential found from those forms and 32 or more distortions. That search had two rounds, whose starts and forms are counted together, repeats included. The second had more and other distortions, and handed up to twice as many forms to r²SCAN. HSE06 relaxed the lowest of them and further starts, with the charge +1, 0, −1, −2 or −3. Each charge's lowest state was then solved again, in every functional, with a free spin and a search for lower electronic states. A charge counts only if it stays at the defect. Its periodic images are removed by this study's own solution of Komsa and Pasquarello's model, with a Gaussian charge and a fitted dipole between layers of calculated permittivity, lined up at the far atoms. As a check, HSE06 relaxed each state again in a cell of twice the area, without that search. A layer's band edges are calculated apart, in the same functional on a k-mesh, and lined up by the potential at its inner atoms. They are the bulk material's, and lack a thin layer's confinement, though a monolayer's are those of the lone sheet. A crystal's have r²SCAN's shift from spin–orbit coupling, which nothing else has, and a glass's lie in the tails of its bands. No energy has vibrations or temperature.", "known_errors": "Against 10 measured levels of dangling bonds at Si and SiC under SiO₂, HSE06 was 0.58 eV off on average (28% of the gap). That failed our check, as it did no better between like cases than predicting no change. On Si its +1/0 levels were on average 0.31 eV too low (28%), and its 0/−1 levels 0.13 eV too high (12%). On SiC those of a C adatom over a second-layer C, which may not be the measured centre, were 2.01 eV too high (62%). Against 46 measured levels of main-group defects in bulk crystals, placed in the middle of such stacks' channels, HSE06 gave a value for 43, and was 0.13 eV off on average (7% of the gap). That missed our marks, but beat predicting no change between like cases. Against 24 measured levels of transition metals placed likewise, HSE06 was 0.18 eV off on average (13% of the gap). That passed our check. Against 9 measured levels in insulators, which are less surely assigned, HSE06 gave a value for 7, and was 0.54 eV off on average (8% of the insulator's calculated gap), mostly too low. That missed our marks, but beat predicting no change between like cases. Against 36 measured valence offsets at insulators, HSE06 was 0.73 eV off on average (36% of their size), mostly too low. That missed our marks, but beat predicting no change between like cases. HSE06's isotropic hyperfine couplings were a median of 22% from 9 measured ones. That missed our marks, but beat predicting no change between like cases. This stack's HSE06 barrier for holes from In₀.₅Ga₀.₅As into amorphous Al₂O₃, as a mean over its interfaces, is 1.17 eV (44%) over one laboratory's measurement. This stack's HSE06 barrier for electrons from the valence edge of In₀.₅Ga₀.₅As into amorphous Al₂O₃, as a mean over its interfaces, is 1.76 eV (52%) under the median of 2 laboratories' measurements. A 4×4 k-mesh moved r²SCAN's formation energies of seven defects by up to 0.03 eV (about 1%) in a stack on Si that is 12 Å wide, and a Si vacancy's by 0.18 eV (about 5%) in one of 11 Å. The search for forms had one round unless the method says two, and it can miss a lower one, above all in a glass. After one round, a harder search put some charge over 0.1 eV lower in r²SCAN in 18 of 70 random defects, by 0.55 eV on average (19% of those formation energies) and up to 1.3. After two, a third round did so in 8 of 50 others, by 0.47 eV on average (23% of those formation energies) and up to 1.0. A state with fewer than two unpaired electrons had our DFT code's light search for lower electronic states, and its standard one lowered none of 180 such states. In 139 defects, VASP's r²SCAN levels on the same structures differed by 0.02 eV on average (0.8% of the first layer's HSE06 gap).", "notes": ["In HSE06's charge +1 and 0 a neighbouring As has moved into the vacant site and left its own, which makes another defect. So a level between such a charge and another joins two different defects.", "A cell of twice the area moves HSE06's energy of charge +1 by +0.18 eV, so the values aren't converged to better than that.", "At a level outside the gap of In₀.₅Ga₀.₅As, one of the two charges would in time give its carrier to those bands. It stays at the defect here, since this thin cell's gap is wider or its own atoms hold it.", "In r²SCAN charge −1 has another spin than in HSE06."], "conventions": "Edges, levels and orbitals count from each functional's own valence edge of In₀.₅Ga₀.₅As, where that layer comes nearest to the defect. A formation energy has the Fermi level there, and exchanges atoms with α-Ga. A solid element has its r²SCAN structure, a dense k-mesh, and no spin unless it's Cr, Mn, Fe, Co or Ni. A hybrid's energy for a metal is a doubtful zero, as the program often warned there of an unstable state, and its search lowered Co and Ni by 0.1 to 0.3 eV an atom. Atoms keep their numbers in the clean stack. The near atoms' places count from the defect's centre, with z across the layers. Each is at its periodic image nearest that, so a bond may cross the cell's edge. An IAO charge is an atom's charge in our DFT code's intrinsic atomic orbitals. A distortion includes any shift of whole layers against each other, which so small a cell can exaggerate.", "the_site_in_the_clean_stack_in_HSE06": {"atoms": [{"atom": "Ga42", "bonds_angstrom": ["As 2.477", "As 2.481", "As 2.483", "As 2.497"], "bond_angles_degrees": [106.0, 107.3, 108.4, 108.5, 112.7, 114.0], "iao_charge": 0.1}], "distances_between_its_neighbours_angstrom": [3.96, 4.01, 4.03, 4.04, 4.14, 4.16]}, "band_edges_eV": {"HSE06": {"In₀.₅Ga₀.₅As": {"valence": 0.0, "conduction": 0.52}, "amorphous Al₂O₃": {"valence": -3.59, "conduction": 1.85}}, "HISS": {"In₀.₅Ga₀.₅As": {"valence": 0.0, "conduction": 0.84}, "amorphous Al₂O₃": {"valence": -4.2, "conduction": 2.31}}, "TASK": {"In₀.₅Ga₀.₅As": {"valence": 0.0, "conduction": 0.83}, "amorphous Al₂O₃": {"valence": -3.32, "conduction": 2.79}}, "r²SCAN": {"In₀.₅Ga₀.₅As": {"valence": 0.0, "conduction": 0.19}, "amorphous Al₂O₃": {"valence": -2.95, "conduction": 1.42}}, "G₀W₀ from HSE06, in the bulk crystal, on HSE06's scale, with no like correction to the defect's levels": {"known_error": "G₀W₀'s edges aren't shown to be better than the hybrids'. It has no vertex terms or vibrations, its gap of Si is 1.41 eV, or 26% over the 1.12 measured at room temperature, and a start from r²SCAN made seven crystals' gaps 6 to 15% narrower.", "In₀.₅Ga₀.₅As": {"valence": -0.53, "conduction": 0.14}}}, "lowest held charges as the Fermi level rises through the gap of In₀.₅Ga₀.₅As": {"HSE06": ["+1"], "HISS": ["+1", "−3"], "TASK": ["+1", "−2", "−3"], "r²SCAN": ["+1"]}, "charge_transition_levels": [{"charges": "+1/0", "eV": {"HSE06": 1.01, "HISS": 1.22, "TASK": 0.75, "r²SCAN": 0.74}, "against In₀.₅Ga₀.₅As": {"over the conduction edge": ["HSE06", "HISS", "r²SCAN"], "in the gap": ["TASK"]}, "in_HSE06": {"both_charges_can_be_the_lowest": false, "mass_weighted_distortion_angstrom_root_u": 36.7, "note": "The two charges differ in their bonds, so the distortion and any relaxation energy include that rebonding, which may have a barrier.", "from the edges of In₀.₅Ga₀.₅As, eV": {"over_valence": 1.01, "under_conduction": -0.49}, "from the edges of amorphous Al₂O₃, eV": {"over_valence": 4.6, "under_conduction": 0.84}, "at the fixed atoms of charge 0": {"vertical_level_eV": 0.3, "relaxation_energy_eV": 0.71}, "eV in a cell of twice the area": 0.81}}, {"charges": "+1/−3", "eV": {"HSE06": 0.59, "HISS": 0.76, "TASK": 0.45, "r²SCAN": 0.34}, "against In₀.₅Ga₀.₅As": {"over the conduction edge": ["HSE06", "r²SCAN"], "in the gap": ["HISS", "TASK"]}, "in_HSE06": {"both_charges_can_be_the_lowest": true, "mass_weighted_distortion_angstrom_root_u": 24.0, "note": "The two charges differ in their bonds, so the distortion and any relaxation energy include that rebonding, which may have a barrier.", "from the edges of In₀.₅Ga₀.₅As, eV": {"over_valence": 0.59, "under_conduction": -0.07}, "from the edges of amorphous Al₂O₃, eV": {"over_valence": 4.18, "under_conduction": 1.26}, "eV in a cell of twice the area": 0.55}}, {"charges": "0/−1", "eV": {"HSE06": 0.66, "HISS": 0.69, "TASK": 0.48, "r²SCAN": 0.21}, "against In₀.₅Ga₀.₅As": {"over the conduction edge": ["HSE06", "r²SCAN"], "in the gap": ["HISS", "TASK"]}, "in_HSE06": {"both_charges_can_be_the_lowest": false, "mass_weighted_distortion_angstrom_root_u": 25.4, "note": "The two charges differ in their bonds, so the distortion and any relaxation energy include that rebonding, which may have a barrier.", "from the edges of In₀.₅Ga₀.₅As, eV": {"over_valence": 0.66, "under_conduction": -0.14}, "from the edges of amorphous Al₂O₃, eV": {"over_valence": 4.25, "under_conduction": 1.19}, "eV in a cell of twice the area": 0.72}}, {"charges": "−1/−2", "eV": {"HSE06": 0.13, "HISS": 0.4, "TASK": 0.08, "r²SCAN": 0.02}, "against In₀.₅Ga₀.₅As": {"in the gap": ["HSE06", "HISS", "TASK", "r²SCAN"]}, "in_HSE06": {"both_charges_can_be_the_lowest": false, "from the edges of In₀.₅Ga₀.₅As, eV": {"over_valence": 0.13, "under_conduction": 0.39}, "from the edges of amorphous Al₂O₃, eV": {"over_valence": 3.72, "under_conduction": 1.72}, "at the fixed atoms of charge −1": {"vertical_level_eV": 0.48, "relaxation_energy_eV": 0.35}, "at the fixed atoms of charge −2": {"vertical_level_eV": 0.05, "relaxation_energy_eV": 0.08}, "eV in a cell of twice the area": 0.24}}, {"charges": "−2/−3", "eV": {"HSE06": 0.56, "HISS": 0.72, "TASK": 0.5, "r²SCAN": 0.4}, "against In₀.₅Ga₀.₅As": {"over the conduction edge": ["HSE06", "r²SCAN"], "in the gap": ["HISS", "TASK"]}, "in_HSE06": {"both_charges_can_be_the_lowest": false, "from the edges of In₀.₅Ga₀.₅As, eV": {"over_valence": 0.56, "under_conduction": -0.04}, "from the edges of amorphous Al₂O₃, eV": {"over_valence": 4.15, "under_conduction": 1.29}, "at the fixed atoms of charge −2": {"vertical_level_eV": 0.74, "relaxation_energy_eV": 0.18}, "at the fixed atoms of charge −3": {"vertical_level_eV": 0.42, "relaxation_energy_eV": 0.14}, "eV in a cell of twice the area": 0.45}}], "U = E(q+1) + E(q−1) − 2E(q), in eV, by q": {"0": {"HSE06": -0.35, "HISS": -0.53, "TASK": -0.27, "r²SCAN": -0.53}, "−1": {"HSE06": -0.53, "HISS": -0.29, "TASK": -0.4, "r²SCAN": -0.19}, "−2": {"HSE06": 0.43, "HISS": 0.32, "TASK": 0.42, "r²SCAN": 0.38}}, "charge_states": [{"charge": "+1", "formation_energy_eV": {"HSE06": 2.5, "HISS": 2.79, "r²SCAN": 2.67}, "in_HSE06": {"net_spin_moment_mu_B": 0, "atoms": [{"atom": "As36", "bonds_angstrom": {"As50": 2.469, "Ga28": 2.508, "In29": 2.662, "In47": 2.665}, "bond_angles_degrees": [104.0, 105.0, 105.4, 110.4, 111.6, 119.2], "iao_charge": -0.1, "iao_charge_in_the_clean_stack": -0.17}, {"atom": "As51", "bonds_angstrom": {"As50": 2.486, "Ga60": 2.527, "In43": 2.634, "In57": 2.661}, "bond_angles_degrees": [107.2, 107.9, 108.2, 108.5, 110.6, 114.2], "iao_charge": -0.1, "iao_charge_in_the_clean_stack": -0.17}, {"atom": "As33", "bonds_angstrom": {"As50": 2.486, "Ga26": 2.529, "In25": 2.665, "In41": 2.668}, "bond_angles_degrees": [104.1, 107.2, 107.6, 108.6, 112.8, 116.1], "iao_charge": -0.1, "iao_charge_in_the_clean_stack": -0.17}, {"atom": "As50", "bonds_angstrom": {"As36": 2.469, "As33": 2.486, "As51": 2.486}, "bond_angles_degrees": [103.2, 105.3, 107.0], "iao_charge": 0.13, "iao_charge_in_the_clean_stack": -0.17}, {"atom": "In45", "bonds_angstrom": {"As53": 2.672, "As37": 2.69, "As34": 2.722, "In61": 2.995}, "bond_angles_degrees": [95.6, 98.9, 100.4, 102.1, 103.3, 148.6], "iao_charge": 0.11, "iao_charge_in_the_clean_stack": 0.23}, {"atom": "Ga58", "bonds_angstrom": {"As65": 2.407, "As66": 2.414, "As49": 2.418}, "bond_angles_degrees": [116.8, 117.1, 119.7], "iao_charge": 0.21, "iao_charge_in_the_clean_stack": 0.1}, {"atom": "In61", "bonds_angstrom": {"As55": 2.662, "As69": 2.677, "As68": 2.723, "In45": 2.995}, "bond_angles_degrees": [96.8, 100.2, 100.3, 101.8, 103.5, 147.1], "iao_charge": 0.13, "iao_charge_in_the_clean_stack": 0.24}], "distances_across_the_defect_angstrom": {"As36–As50": 2.47, "As33–As50": 2.49, "As51–As50": 2.49, "As36–As33": 3.88, "As36–As51": 3.94, "As51–As33": 4.0}, "new_bonds_angstrom": {"As33–As50": 2.49, "As36–As50": 2.47, "In45–In61": 3.0, "As50–As51": 2.49}, "broken_bonds_angstrom": {"In45–As50": 3.83, "As50–Ga58": 4.64, "As50–In61": 3.88}, "largest_move_of_a_host_atom_angstrom": {"within 5 Å": 2.45, "beyond": 0.27}, "included_correction_for_periodic_images_eV": 0.04, "near_atoms_angstrom": {"As50": [0.08, 0.01, 0.0], "As51": [-1.41, -1.46, 1.34], "As33": [-1.38, 1.32, -1.53], "As36": [1.29, -1.5, -1.54], "In45": [2.9, 2.56, 0.43], "In61": [2.93, 0.47, 2.58], "Ga60": [0.05, -2.86, 2.86], "Ga26": [0.12, 2.82, -2.9], "In41": [-2.95, 2.86, -0.02], "In57": [-2.97, 0.08, 2.85], "In47": [2.96, -2.88, 0.02], "In29": [2.89, 0.07, -2.97], "In43": [-2.99, -3.0, -0.1], "Ga28": [-0.03, -3.06, -3.0], "In25": [-3.08, -0.09, -3.02], "As68": [1.49, -1.26, 4.1], "As34": [1.46, 4.13, -1.26], "Ga58": [-0.22, 3.33, 3.22], "As19": [-1.39, -1.54, -4.37], "As65": [-1.41, 1.57, 4.36], "As49": [-1.38, 4.43, 1.41], "As55": [4.52, -1.34, 1.45], "As37": [4.49, 1.51, -1.47], "As53": [4.53, 4.43, 1.44], "As69": [4.59, 1.62, 4.34], "As66": [1.43, 4.54, 4.49]}}, "change of HSE06's formation energy in a cell of twice the area, eV": 0.18, "higher_forms_without_the_electronic_search": {"r²SCAN": [{"eV_higher": 0.06, "net_spin_moment_mu_B": 0, "new_bonds_angstrom": {"As33–As51": 2.48, "As36–As51": 2.5, "In43–In57": 3.0, "As50–As51": 2.51}, "broken_bonds_angstrom": {"In43–As51": 3.75, "As51–In57": 3.78, "As51–Ga60": 4.65}}, {"eV_higher": 0.23, "net_spin_moment_mu_B": 0, "new_bonds_angstrom": {"In25–In41": 2.96, "As33–As36": 2.49, "As33–As50": 2.5, "As33–As51": 2.48}, "broken_bonds_angstrom": {"In25–As33": 3.94, "Ga26–As33": 4.69, "As33–In41": 3.81}}, {"eV_higher": 0.5, "net_spin_moment_mu_B": 0, "new_bonds_angstrom": {"In29–In47": 3.02, "As33–As36": 2.51, "As36–As50": 2.49, "As36–As51": 2.49}, "broken_bonds_angstrom": {"Ga28–As36": 4.71, "In29–As36": 3.81, "As36–In47": 3.74}}]}}, {"charge": "0", "formation_energy_eV": {"HSE06": 3.51, "HISS": 4.01, "r²SCAN": 3.42}, "in_HSE06": {"net_spin_moment_mu_B": 1, "atoms": [{"atom": "As36", "bonds_angstrom": {"As33": 2.484, "Ga28": 2.524, "In47": 2.652, "In29": 2.673}, "bond_angles_degrees": [106.8, 108.8, 108.9, 109.5, 109.5, 113.1], "iao_charge": -0.1, "iao_charge_in_the_clean_stack": -0.17}, {"atom": "As51", "bonds_angstrom": {"As33": 2.486, "Ga60": 2.508, "In57": 2.658, "In43": 2.673}, "bond_angles_degrees": [101.9, 104.4, 106.2, 110.5, 113.4, 118.9], "iao_charge": -0.11, "iao_charge_in_the_clean_stack": -0.17}, {"atom": "As33", "bonds_angstrom": {"As36": 2.484, "As51": 2.486, "As50": 2.493}, "bond_angles_degrees": [104.5, 105.4, 105.6], "iao_charge": 0.14, "iao_charge_in_the_clean_stack": -0.17}, {"atom": "As50", "bonds_angstrom": {"As33": 2.493, "Ga58": 2.513, "In61": 2.644, "In45": 2.675}, "bond_angles_degrees": [105.6, 106.7, 107.1, 108.8, 112.7, 115.7], "iao_charge": -0.11, "iao_charge_in_the_clean_stack": -0.17}, {"atom": "Ga26", "bonds_angstrom": {"As17": 2.439, "As34": 2.492, "As18": 2.51}, "bond_angles_degrees": [104.9, 107.1, 115.5], "iao_charge": 0.01, "iao_charge_in_the_clean_stack": 0.1}, {"atom": "In25", "bonds_angstrom": {"As40": 2.683, "As22": 2.696, "As19": 2.718, "In41": 2.95}, "bond_angles_degrees": [98.2, 99.3, 101.9, 103.1, 103.7, 144.9], "iao_charge": 0.12, "iao_charge_in_the_clean_stack": 0.23}, {"atom": "In41", "bonds_angstrom": {"As38": 2.669, "As54": 2.674, "As49": 2.765, "In25": 2.95}, "bond_angles_degrees": [97.3, 99.4, 99.4, 101.5, 103.1, 147.9], "iao_charge": 0.14, "iao_charge_in_the_clean_stack": 0.24}], "distances_across_the_defect_angstrom": {"As36–As33": 2.48, "As51–As33": 2.49, "As33–As50": 2.49, "As36–As51": 3.93, "As36–As50": 3.96, "As51–As50": 3.97}, "new_bonds_angstrom": {"In25–In41": 2.95, "As33–As36": 2.48, "As33–As50": 2.49, "As33–As51": 2.49}, "broken_bonds_angstrom": {"In25–As33": 3.91, "Ga26–As33": 4.12, "As33–In41": 3.8}, "largest_move_of_a_host_atom_angstrom": {"within 5 Å": 2.41, "beyond": 0.28}, "hirshfeld_spins": {"Ga26": 0.35, "As34": 0.06, "As18": 0.06}, "hyperfine_couplings_MHz": [{"atom": "Ga26", "isotope": "Ga-69", "isotropic": 1821.4, "principal_values": [1753.6, 1755.5, 1955.3]}, {"atom": "In13", "isotope": "In-115", "isotropic": 656.5, "principal_values": [641.4, 647.7, 680.2]}, {"atom": "In25", "isotope": "In-115", "isotropic": 239.5, "principal_values": [227.4, 234.5, 256.8]}, {"atom": "As18", "isotope": "As-75", "isotropic": 208.1, "principal_values": [189.3, 201.4, 233.6]}], "localised_orbitals": [{"eV": 0.33, "spin": "up", "filling": 1.0, "share_on_the_near_atoms": 0.4, "largest_shares": {"Ga26": 0.28, "As34": 0.06, "As18": 0.06, "As17": 0.04}}], "included_correction_for_periodic_images_eV": 0.0, "near_atoms_angstrom": {"As33": [-0.07, 0.07, 0.0], "As36": [1.41, -1.38, -1.38], "As51": [-1.27, -1.51, 1.5], "As50": [1.46, 1.36, 1.48], "In41": [-2.89, 2.56, -0.5], "In25": [-2.92, 0.53, -2.64], "Ga28": [0.0, -2.82, -2.89], "Ga58": [-0.01, 2.9, 2.81], "In57": [-2.94, 0.02, 2.88], "In43": [-2.94, -2.89, -0.06], "In29": [2.9, 0.18, -2.97], "Ga26": [0.07, 2.9, -2.99], "In47": [2.99, -2.94, 0.07], "In45": [3.02, 2.92, -0.04], "Ga60": [0.07, -3.07, 2.94], "In61": [3.07, -0.08, 3.01], "As19": [-1.38, -1.16, -4.12], "As49": [-1.41, 4.18, 1.18], "As34": [1.43, 4.37, -1.51], "As40": [-4.49, -1.31, -1.48], "As54": [-4.48, 1.49, 1.36], "As18": [1.37, 1.52, -4.64], "As17": [-1.33, 4.35, -4.35], "As38": [-4.56, 4.39, -1.5], "As22": [-4.5, 1.63, -4.52]}}, "change of HSE06's formation energy in a cell of twice the area, eV": -0.02, "higher_forms_without_the_electronic_search": {"r²SCAN": [{"eV_higher": 0.21, "net_spin_moment_mu_B": 1, "new_bonds_angstrom": {"In29–In47": 3.02, "As33–As36": 2.51, "As36–As50": 2.49, "As36–As51": 2.5}, "broken_bonds_angstrom": {"Ga28–As36": 4.24, "In29–As36": 3.86, "As36–In47": 3.63}}, {"eV_higher": 0.44, "net_spin_moment_mu_B": 1}, {"eV_higher": 0.47, "net_spin_moment_mu_B": 1}]}}, {"charge": "−1", "formation_energy_eV": {"HSE06": 4.17, "HISS": 4.7, "r²SCAN": 3.63}, "in_HSE06": {"net_spin_moment_mu_B": 2, "atoms": [{"atom": "As36", "bonds_angstrom": {"Ga28": 2.454, "In29": 2.619, "In47": 2.639}, "bond_angles_degrees": [98.8, 103.4, 103.8], "iao_charge": -0.21, "iao_charge_in_the_clean_stack": -0.17}, {"atom": "As51", "bonds_angstrom": {"Ga60": 2.476, "In43": 2.624, "In57": 2.628}, "bond_angles_degrees": [107.1, 111.3, 113.7], "iao_charge": -0.08, "iao_charge_in_the_clean_stack": -0.17}, {"atom": "As33", "bonds_angstrom": {"Ga26": 2.469, "In25": 2.623, "In41": 2.638}, "bond_angles_degrees": [102.6, 109.3, 110.8], "iao_charge": -0.13, "iao_charge_in_the_clean_stack": -0.17}, {"atom": "As50", "bonds_angstrom": {"Ga58": 2.44, "In61": 2.607, "In45": 2.612}, "bond_angles_degrees": [95.8, 101.1, 102.9], "iao_charge": -0.26, "iao_charge_in_the_clean_stack": -0.17}], "distances_across_the_defect_angstrom": {"As36–As33": 3.66, "As33–As50": 3.8, "As36–As50": 3.82, "As51–As50": 3.84, "As36–As51": 3.85, "As51–As33": 4.25}, "largest_move_of_a_host_atom_angstrom": {"within 5 Å": 0.29, "beyond": 0.06}, "hirshfeld_spins": {"As51": 0.57, "As33": 0.43, "As36": 0.19}, "hyperfine_couplings_MHz": [{"atom": "As51", "isotope": "As-75", "isotropic": 136.0, "principal_values": [40.8, 41.7, 325.5]}, {"atom": "As33", "isotope": "As-75", "isotropic": 174.6, "principal_values": [101.1, 101.8, 320.8]}, {"atom": "As36", "isotope": "As-75", "isotropic": 195.5, "principal_values": [164.4, 168.8, 253.3]}, {"atom": "As50", "isotope": "As-75", "isotropic": 33.3, "principal_values": [30.9, 32.4, 36.6]}], "localised_orbitals": [{"eV": 0.52, "spin": "down", "filling": 0.0, "share_on_the_near_atoms": 0.66, "largest_shares": {"As51": 0.44}}, {"eV": 0.59, "spin": "down", "filling": 0.0, "share_on_the_near_atoms": 0.66, "largest_shares": {"As33": 0.32, "As36": 0.14, "As38": 0.05}}], "included_correction_for_periodic_images_eV": 0.05, "near_atoms_angstrom": {"As36": [1.12, -1.32, -1.39], "As50": [1.18, 1.33, 1.36], "As33": [-1.29, 1.42, -1.52], "As51": [-1.37, -1.53, 1.54], "In47": [2.86, -2.78, -0.04], "In29": [2.81, 0.0, -2.89], "In45": [2.91, 2.84, 0.12], "In41": [-2.87, 2.91, -0.02], "Ga58": [0.14, 2.94, 2.87], "In61": [2.92, 0.14, 2.89], "Ga26": [0.09, 2.88, -2.95], "In57": [-2.92, 0.08, 2.92], "In43": [-2.93, -2.94, -0.04], "Ga28": [0.11, -2.92, -2.95], "Ga60": [0.05, -3.0, 2.94], "In25": [-3.0, 0.04, -2.96], "As19": [-1.37, -1.48, -4.34]}}, "change of HSE06's formation energy in a cell of twice the area, eV": 0.04, "higher_forms_without_the_electronic_search": {"HSE06": [{"eV_higher": 0.02, "net_spin_moment_mu_B": 0}], "r²SCAN": [{"eV_higher": 0.09, "net_spin_moment_mu_B": 2}, {"eV_higher": 0.27, "net_spin_moment_mu_B": 0, "new_bonds_angstrom": {"As33–As50": 2.5, "As36–As50": 2.49, "In45–In61": 2.91, "As50–As51": 2.51, "Ga58–In61": 2.84}, "broken_bonds_angstrom": {"In45–As50": 3.81, "As50–Ga58": 4.1, "As50–In61": 3.54, "As55–In61": 3.08}}]}}, {"charge": "−2", "formation_energy_eV": {"HSE06": 4.3, "HISS": 5.1, "r²SCAN": 3.65}, "in_HSE06": {"net_spin_moment_mu_B": 1, "atoms": [{"atom": "As36", "bonds_angstrom": {"Ga28": 2.459, "In29": 2.608, "In47": 2.65}, "bond_angles_degrees": [102.9, 106.0, 107.0], "iao_charge": -0.15, "iao_charge_in_the_clean_stack": -0.17}, {"atom": "As51", "bonds_angstrom": {"Ga60": 2.452, "In57": 2.604, "In43": 2.608}, "bond_angles_degrees": [96.7, 101.1, 103.4], "iao_charge": -0.23, "iao_charge_in_the_clean_stack": -0.17}, {"atom": "As33", "bonds_angstrom": {"Ga26": 2.455, "In25": 2.617, "In41": 2.648}, "bond_angles_degrees": [98.2, 105.6, 107.5], "iao_charge": -0.18, "iao_charge_in_the_clean_stack": -0.17}, {"atom": "As50", "bonds_angstrom": {"Ga58": 2.445, "In61": 2.601, "In45": 2.605}, "bond_angles_degrees": [97.1, 101.6, 103.2], "iao_charge": -0.24, "iao_charge_in_the_clean_stack": -0.17}], "distances_across_the_defect_angstrom": {"As51–As50": 3.53, "As36–As33": 3.6, "As36–As51": 3.65, "As33–As50": 3.7, "As51–As33": 3.84, "As36–As50": 3.89}, "largest_move_of_a_host_atom_angstrom": {"within 5 Å": 0.3, "beyond": 0.05}, "hirshfeld_spins": {"As36": 0.32, "As33": 0.23, "As39": 0.06, "As38": 0.05}, "hyperfine_couplings_MHz": [{"atom": "As36", "isotope": "As-75", "isotropic": 388.0, "principal_values": [277.0, 280.4, 606.6]}, {"atom": "As33", "isotope": "As-75", "isotropic": 338.0, "principal_values": [260.4, 263.7, 489.9]}, {"atom": "In47", "isotope": "In-115", "isotropic": -44.0, "principal_values": [-64.1, -60.7, -7.2]}, {"atom": "As39", "isotope": "As-75", "isotropic": 3.2, "principal_values": [-22.2, -20.9, 52.6]}], "localised_orbitals": [{"eV": -0.07, "spin": "down", "filling": 1.0, "share_on_the_near_atoms": 0.42, "largest_shares": {"As50": 0.15, "As51": 0.07, "In45": 0.03, "As33": 0.03}}, {"eV": -0.04, "spin": "up", "filling": 1.0, "share_on_the_near_atoms": 0.39, "largest_shares": {"As51": 0.1, "As50": 0.08, "As36": 0.04, "As33": 0.04}}, {"eV": 0.04, "spin": "down", "filling": 1.0, "share_on_the_near_atoms": 0.46, "largest_shares": {"As51": 0.11, "As33": 0.07, "As36": 0.07, "As50": 0.06}}, {"eV": 0.09, "spin": "up", "filling": 1.0, "share_on_the_near_atoms": 0.38, "largest_shares": {"As33": 0.11, "As36": 0.09, "As38": 0.04, "As39": 0.04}}, {"eV": 0.72, "spin": "down", "filling": 0.0, "share_on_the_near_atoms": 0.65, "largest_shares": {"As36": 0.26, "As33": 0.18, "As39": 0.06, "As38": 0.05}}], "included_correction_for_periodic_images_eV": 0.17, "near_atoms_angstrom": {"As51": [-1.12, -1.32, 1.34], "As50": [1.21, 1.32, 1.37], "As33": [-1.19, 1.32, -1.45], "As36": [1.22, -1.36, -1.46], "In41": [-2.83, 2.84, -0.05], "In43": [-2.84, -2.84, 0.1], "In47": [2.87, -2.82, 0.02], "In57": [-2.85, -0.07, 2.84], "Ga26": [0.04, 2.85, -2.92], "In45": [2.92, 2.85, 0.13], "Ga58": [0.12, 2.92, 2.87], "In29": [2.85, 0.04, -2.94], "Ga60": [-0.09, -2.92, 2.88], "In61": [2.92, 0.12, 2.91], "In25": [-2.97, 0.08, -2.91], "Ga28": [0.07, -2.94, -2.95], "As19": [-1.38, -1.46, -4.33]}}, "change of HSE06's formation energy in a cell of twice the area, eV": 0.14}, {"charge": "−3", "formation_energy_eV": {"HSE06": 4.86, "HISS": 5.82, "r²SCAN": 4.04}, "in_HSE06": {"net_spin_moment_mu_B": 0, "atoms": [{"atom": "As36", "bonds_angstrom": {"Ga28": 2.437, "In29": 2.593, "In47": 2.595}, "bond_angles_degrees": [99.6, 102.5, 102.7], "iao_charge": -0.24, "iao_charge_in_the_clean_stack": -0.17}, {"atom": "As51", "bonds_angstrom": {"Ga60": 2.448, "In57": 2.595, "In43": 2.612}, "bond_angles_degrees": [97.1, 101.1, 104.8], "iao_charge": -0.22, "iao_charge_in_the_clean_stack": -0.17}, {"atom": "As33", "bonds_angstrom": {"Ga26": 2.44, "In41": 2.596, "In25": 2.603}, "bond_angles_degrees": [97.1, 103.7, 104.1], "iao_charge": -0.24, "iao_charge_in_the_clean_stack": -0.17}, {"atom": "As50", "bonds_angstrom": {"Ga58": 2.442, "In61": 2.597, "In45": 2.611}, "bond_angles_degrees": [97.1, 101.9, 104.5], "iao_charge": -0.23, "iao_charge_in_the_clean_stack": -0.17}], "distances_across_the_defect_angstrom": {"As51–As50": 3.53, "As36–As51": 3.56, "As36–As33": 3.58, "As33–As50": 3.63, "As51–As33": 3.78, "As36–As50": 3.82}, "largest_move_of_a_host_atom_angstrom": {"within 5 Å": 0.29, "beyond": 0.12}, "localised_orbitals": [{"eV": 0.1, "spin": "both", "filling": 1.0, "share_on_the_near_atoms": 0.46, "largest_shares": {"As50": 0.16, "As51": 0.07, "As33": 0.04, "In45": 0.03}}, {"eV": 0.19, "spin": "both", "filling": 1.0, "share_on_the_near_atoms": 0.45, "largest_shares": {"As51": 0.13, "As36": 0.06, "As50": 0.06, "As33": 0.04}}, {"eV": 0.48, "spin": "both", "filling": 1.0, "share_on_the_near_atoms": 0.56, "largest_shares": {"As36": 0.18, "As33": 0.17, "As38": 0.05, "As39": 0.05}}], "included_correction_for_periodic_images_eV": 0.38, "near_atoms_angstrom": {"As51": [-1.14, -1.32, 1.35], "As33": [-1.2, 1.32, -1.35], "As36": [1.18, -1.35, -1.36], "As50": [1.21, 1.32, 1.37], "In43": [-2.83, -2.85, 0.08], "In57": [-2.87, -0.07, 2.83], "Ga26": [-0.03, 2.83, -2.87], "In29": [2.82, -0.05, -2.89], "In47": [2.88, -2.83, -0.07], "In41": [-2.87, 2.87, -0.11], "In45": [2.92, 2.84, 0.11], "Ga58": [0.1, 2.92, 2.85], "Ga60": [-0.08, -2.93, 2.86], "In25": [-2.94, 0.12, -2.87], "In61": [2.92, 0.1, 2.89], "Ga28": [0.16, -2.93, -2.91], "As19": [-1.36, -1.47, -4.28]}}, "change of HSE06's formation energy in a cell of twice the area, eV": 0.04}], "agreement_of_the_functionals": {"formation_energies_of_one_sign": "5 of 5"}, "run_times": ["r²SCAN relaxation in our DFT code, 27 runs (246 to 247 atoms): 129 to 1,830 s each on 16 vCPUs (AMD EPYC, AMD EPYC 9755, Intel Xeon).", "search of the defect's forms with the learned potential PET-MAD, 2 runs (246 atoms): 235 to 373 s each on 16 vCPUs (AMD EPYC).", "r²SCAN single point with a search for lower states in our DFT code, 6 runs (246 to 247 atoms): 108 to 792 s each on 32 vCPUs (AMD EPYC, Intel Xeon).", "r²SCAN rough single points on the proposed forms in our DFT code, 8 runs (246 atoms): 142 to 561 s each on 16 vCPUs (AMD EPYC, AMD EPYC 9755, Intel Xeon).", "relaxations with a learned potential, and not DFT, 10 runs (246 atoms): 3 to 13 s each on one shared H100.", "r²SCAN relaxation in our DFT code, 22 runs (246 atoms): 15 to 46 s each on one H100.", "HSE06 relaxation in our DFT code (247 atoms): 280 s on 32 vCPUs (AMD EPYC).", "HSE06 single point with a search for lower states in our DFT code (247 atoms): 54 s on one H200.", "HSE06 relaxation in our DFT code, 13 runs (246 to 493 atoms): 20 to 175 s each on one H100.", "HSE06 single point with a search for lower states in our DFT code, 10 runs (246 atoms): 52 to 149 s each on one H100.", "HISS single point with a search for lower states in our DFT code, 5 runs (246 atoms): 73 to 218 s each on one H100.", "HISS single point with a search for lower states in our DFT code (247 atoms): 81 s on one H200.", "TASK single point with a search for lower states in our DFT code, 4 runs (246 atoms): 19 to 40 s each on one H100.", "TASK single point with a search for lower states in our DFT code, 2 runs (246 to 247 atoms): 102 to 405 s each on 32 vCPUs (AMD EPYC, Intel Xeon).", "HSE06 relaxation in our DFT code (494 atoms): 60 s on one H200."]}